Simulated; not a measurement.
{"material": "amorphous Si₆₇La₃₃ oxynitride with 39% N", "nominal_atomic_percent": {"La": 13.01, "N": 23.62, "O": 36.94, "Si": 26.42}, "how_its_cells_were_made": "The learned potential PET-MAD-S 1.6 cooled 6 melts of about 100 atoms (starting temperature 3700 to 4300 K) at 81 to 94 K/ps, with its pressure corrected to DFT's, to 45% of their starting temperature, and then to 300 K in a few ps. VASP, in r²SCAN+rVV10 without spin, then relaxed each glass's atoms and volume at 0 K. Springs kept the hot anions from pairing. So fast a quench leaves more disorder than a real glass has, and the composition may really crystallise or unmix.", "cell": "Number 4 of 6. One cell's values scatter about the glass's.", "atoms_in_the_cell": {"La": 13, "N": 23, "O": 35, "Si": 25}, "structure": {"method": "A learned potential's quench, last relaxed in r²SCAN+rVV10 by our DFT code.", "cubic_cell_side_angstrom": 10.995, "positions_angstrom": {"La": [[7.97, 6.71, 4.09], [9.52, 4.57, 9.14], [7.46, 2.74, 6.48], [0.64, 1.47, 3.71], [7.98, 0.68, 2.98], [0.42, 10.99, 10.63], [7.24, 0.72, 10.06], [0.9, 4.52, 6.31], [3.67, 8.15, 10.81], [4.56, 6.04, 2.51], [2.36, 4.3, 10.96], [1.36, 8.24, 3.42], [5.74, 5.2, 8.83]], "N": [[3.17, 8.39, 5.13], [7.6, 4.73, 10.85], [2.74, 3.16, 5.89], [9.67, 6.5, 0.3], [0.63, 8.96, 6.37], [8.32, 8.97, 2.62], [4.88, 10.29, 3.96], [1.2, 7.42, 10.06], [7.31, 9.5, 9.01], [6.94, 6.98, 1.25], [5.33, 9.19, 6.63], [0.07, 8.82, 1.2], [4.73, 2.34, 4.2], [4.25, 0.7, 6.27], [8.31, 2.39, 1.13], [5.63, 9.4, 1.28], [6.12, 3.93, 2.25], [0.21, 3.85, 3.9], [5.82, 1.05, 2.07], [0.05, 0.18, 8.26], [8.85, 4.73, 2.47], [10.05, 2.02, 9.98], [2.61, 9.78, 7.59]], "O": [[7.98, 6.93, 9.43], [8.74, 4.62, 5.12], [3.78, 2.62, 1.6], [3.03, 7.84, 2.01], [10.95, 1.65, 1.56], [8.96, 8.33, 7.3], [1.54, 6.05, 4.55], [9.26, 2.25, 4.13], [10.39, 2.9, 7.41], [4.09, 3.66, 9.51], [6.8, 0.87, 5.08], [9.17, 10.7, 0.83], [8.47, 1.24, 8.02], [3.09, 1.64, 8.26], [4.25, 5.03, 4.45], [2.34, 7.0, 7.49], [3.42, 10.92, 1.54], [2.4, 4.71, 2.31], [10.52, 10.42, 3.22], [5.94, 2.07, 8.53], [1.53, 0.76, 6.12], [7.73, 4.53, 7.94], [5.35, 3.87, 6.52], [2.11, 1.64, 10.93], [9.87, 8.71, 9.78], [1.2, 4.99, 8.82], [10.63, 4.04, 0.58], [10.82, 6.64, 7.57], [9.93, 7.34, 5.06], [5.8, 7.71, 4.21], [4.87, 10.25, 8.81], [4.61, 1.24, 10.47], [0.25, 6.06, 2.33], [3.97, 5.96, 0.01], [5.27, 7.58, 8.9]], "Si": [[2.33, 8.39, 6.56], [1.07, 10.48, 7.16], [4.3, 3.68, 5.28], [9.49, 3.86, 3.9], [3.49, 1.32, 0.66], [10.31, 7.88, 6.52], [5.19, 2.56, 2.55], [7.55, 3.9, 1.38], [7.92, 6.38, 0.03], [9.77, 9.63, 1.94], [10.04, 1.55, 8.32], [6.98, 8.57, 1.68], [1.19, 6.6, 8.61], [9.91, 2.45, 0.6], [4.82, 8.8, 4.97], [5.2, 0.78, 4.84], [2.89, 1.66, 6.61], [5.87, 8.97, 8.3], [8.54, 8.42, 8.88], [4.95, 10.59, 2.26], [1.22, 5.08, 3.3], [4.44, 2.15, 9.09], [10.08, 5.34, 1.46], [4.2, 10.34, 7.29], [10.76, 7.81, 10.88]]}}, "density": {"method": "The volume that VASP's r²SCAN+rVV10 gave after the learned potential's quench.", "known_error": "It was 4% from the measured density (root mean square) in 45 oxide glasses and dense films.", "g_per_cm3": 4.24}, "thermal_conductivity": {"method": "Calculated by the harmonic theory of Allen and Feldman, in r²SCAN+rVV10 without spin, by our plane-wave PAW DFT code. That relaxed the cell's atoms again at its volume, to 0.003 eV/Å, and found its force constants by perturbation theory, at 500 eV and Γ. They were interpolated to 4×4×4 wavevectors, with the long-ranged forces of the Born charges. A mode's diffusivity sums its couplings to the others by the heat flux, and we gave that sum's delta function a Gaussian's standard deviation of 1.4 meV, which is four spacings of the lower half of the modes. The modes have Bose–Einstein statistics, and the structure is frozen at every temperature. Anharmonicity, the long free paths of sound waves, any electrons' heat and a film's interfaces are left out.", "known_error": "It usually reads low, and it failed its check on films. For about 55 bulk oxide glasses at room temperature, it gave a median 0.8 of the measured value, and 0.65 to 1.1 for eight in ten. About a quarter of those were measured as diffusivities, which we multiplied by our own heat capacities. For 19 oxide and nitride films the median was 0.8 too, but that range was 0.5 to 1.6, and it predicted the changes between one laboratory's films no better than assuming none. In–Zn and In–Ga–Zn oxides read 0.45 to 0.75, and no oxide of Hf or Zr could be checked. Other temperatures are nearly unchecked, and the cold values can be much lower still, as Si₃N₄'s was at 100 K.", "at_300_k_w_per_m_k": 0.693, "along_x_y_and_z_at_300_k_w_per_m_k": [0.689, 0.672, 0.718], "by_temperature_w_per_m_k": {"100 K": 0.342, "150 K": 0.475, "200 K": 0.571, "250 K": 0.641, "300 K": 0.693, "400 K": 0.764, "500 K": 0.807, "600 K": 0.834}}, "dielectric_response": {"method": "Perturbation theory in r²SCAN+rVV10 by our DFT code, on a shifted 2×2×2 mesh, with the ions' part from the harmonic modes at Γ. One soft mode can dominate that part in a cell.", "known_error": "These weren't themselves checked against measurements. In 356 oxide cells both constants were a median 2% above those of a method in VASP, whose static constant erred by about 25% against measured oxides. That one was 1.6 to 1.8 times too high for five of nine films with much La or Zr, and only 0.4 to 0.6 of the four highest measured constants, those of Nb₂O₅, SrTa₂O₆, LaLuO₃ and a bismuth borate.", "electronic_dielectric_constant": 3.67, "static_dielectric_constant": 12.8, "mean_born_charges_e": {"La": 4.04, "N": -2.42, "O": -2.14, "Si": 3.13}}, "run_times": ["r²SCAN+rVV10 relaxation, perturbation theory with a field and Allen–Feldman sums in our DFT code (96 atoms): 412 s on 16 vCPUs (AMD EPYC)."]}